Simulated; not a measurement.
{"fragment": "CH2", "formula": "CH2", "covered_by": "Si*, 24 in the cell, or 15.2 a nm²", "face": "MnP-type RhSi(011)", "about": "Part of a network of reactions for the thermal atomic layer deposition of RhSi on itself. The slab was cut from the crystal at rev-vdW-DF2's lattice (a = 5.570, b = 3.107, c = 6.393 Å), and is 7.0 Å thick, with its lowest 50% of atoms held and Si outermost. In rev-vdW-DF2 it had the lowest surface energy of 38 endings of 9 low-index faces that aren't polar, each in its smallest cell, at chemical potentials midway between those of the film's equilibria with its two neighbouring solids. In rev-vdW-DF2's tests of this slab with Cl, CO and an adatom, a finer k-mesh than the energies' moved an energy of adsorption by up to 0.02 eV (1.2%), and more held layers by 0.05 eV (3.8%), where the percentages are of those energies' mean size. The film is taken to be this form of the crystal, though it may grow in another, or be amorphous.", "method": "Plane-wave PAW DFT in our DFT code. rev-vdW-DF2 made the structures and vibrations, from starts that learned potentials proposed, and r²SCAN+rVV10, optB88-vdW and RPBE are single points on those structures. optB88-vdW is close kin to rev-vdW-DF2, so their agreement shows little. RPBE has no dispersion, so it binds large fragments too weakly, to the slab and to each other. A star marks what is adsorbed. Energies are electronic, with no zero-point energy unless they say so. PET-MAD ran with D3 dispersion. The slab is Rh48Si48, with its lowest 48 atoms held, in a cell of 1.58 nm² by 25 Å, with a dipole correction. Its k-mesh is 2×2 shifted for structures and 2×2 shifted for energies, which are extrapolated from a Gaussian smearing of 0.2 eV. Each energy had a search for lower electronic states. rev-vdW-DF2's also tested for a magnet, and the other methods have spin only where it found one. In a bond or a structure the slab's atoms are marked (s) and the layer's (l), and z is from the slab's highest atom under the layer alone. Atoms count as bonded within 1.22 times the sum of their covalent radii plus 0.1 Å, and hollows of different stacking aren't told apart. Wavenumbers are with the slab held still, so by the reduced mass the stretch of a bond to one of its atoms is too low, by up to about half where that atom is much the lighter. The layer is held still too, so the stretch of a heavy atom's bond to one of its light atoms can be several times too low. The layer serves as the surface. Its atoms stay near their places in the lowest arrangement found in which all touch the slab, and none of the slab's moves by over about 1.8 Å. Each energy is taken against that layer alone. Whatever the equation names is added to the whole layer. Whether such a layer would form, or last at a process's temperature, isn't tested here.", "the_layer_alone_in_rev-vdW-DF2": {"copies_by_their_bonds": {"Si to 2 Rh and 1 Si": 8, "Si to 1 Si": 7, "Si to 1 Rh and 1 Si": 5, "Si to 1 Rh and 2 Si": 4}, "contacts_of_bonding_length_between_copies": {"Si–Si": 34}}, "known_errors": ["Against 9 binding energies of H, O and small molecules on Ru, Rh and Ir, derived from measurements, the mean absolute error was 0.33 eV (29% of the mean size) in rev-vdW-DF2, 0.49 (43%) in r²SCAN+rVV10, 0.33 (29%) in optB88-vdW and 0.29 (25%) in RPBE. In rev-vdW-DF2, all of them were too strong. RPBE's error is mostly that of NH₃ and two alkanes, which it binds too weakly or not at all. In rev-vdW-DF2, 7 differences between them of over 0.2 eV (0.61 on average) were 25% off, and 100% had the right sign. So rev-vdW-DF2 missed our pass mark (0.2 eV and 25%, with differences under 50% off and 85% right in sign). Trends between faces are barely tested. No measured case had a halogen, a precursor or a large ligand, or was on Mo or a compound.", "That check is of clean faces. Among spectators only two values were checked, water's binding among O on Ru and CO's barrier to burning among O on Rh (with 0.44 of a layer, against the measured 0.5), and the mean absolute error was 0.18 eV (20% of the mean size) in rev-vdW-DF2, 0.33 (37%) in r²SCAN+rVV10, 0.18 (21%) in optB88-vdW and 0.27 (30%) in RPBE. These are too few for a pass.", "A lower arrangement may exist. A fragment that is no step's reactant has seldom had such a start.", "Of 161 random states and tops on covered faces, a search twice as long from another seed found one lower by over 0.1 eV for 29 (18%), by 1.12 eV at most, and only a higher one for 25. It found one for 1 of the 2 that had none.", "In 14 random cases with no spin in the narrower cells, VASP's r²SCAN+rVV10 gave the saddles' heights over their two ends within 0.008 eV of this program's on average (1.0% of their mean size), and 0.04 eV at worst."], "search": "The learned potential PET-MAD relaxed 32 starts, and then 16 changes to the lowest. Another learned potential relaxed the lowest again, with more starts. DFT relaxed 3 of the proposed structures.", "reaction": "CH4(g) → CH2* + H2(g)", "its_energy_eV": {"covered": {"rev-vdW-DF2": 0.15, "r²SCAN+rVV10": 0.08, "optB88-vdW": 0.17, "RPBE": 0.45, "range": "0.37 eV, 174% of their mean size (0.09 eV without RPBE)", "signs": "agree"}, "clean": {"rev-vdW-DF2": 0.91, "r²SCAN+rVV10": 0.94, "optB88-vdW": 0.91, "RPBE": 1.33}}, "rise_from_the_clean_face_eV": {"rev-vdW-DF2": -0.76, "r²SCAN+rVV10": -0.87, "optB88-vdW": -0.74, "RPBE": -0.88, "range": "0.14 eV, 17% of their mean size (0.13 eV without RPBE)", "signs": "agree"}, "in_rev-vdW-DF2": {"bonded": "C to 2 Si", "bonded_on_the_clean_face": "C to 1 Rh and 1 Si", "bonds_to_the_slab_Å": {"C1–Si(l)": [1.91, 1.94]}, "own_bonds_Å": {"C1–H2": 1.1, "C1–H3": 1.1}, "bader_charge_e": -1.21, "bader_charges_e": {"C1": -1.3, "H2": 0.04, "H3": 0.04}, "work_function_eV": {"the_layer_alone": 4.76, "with_it": 4.61}, "wavenumbers_cm-1": "189 476 531 631 872 923 1330 2940 3008", "structure_Å": "C1 0.00 0.00 3.20; H2 -0.39 0.77 3.88; H3 0.26 -0.91 3.77; Si(l) -1.34 -0.42 1.85; Si(l) 1.47 0.52 2.09"}, "doubts": ["Some of these results are doubtful; see the notes after them."], "notes_on_the_results": {"doubts": ["In rev-vdW-DF2 1 of 3 starts of CH2* didn't stay as they were. The lowest of those moved an atom of the surface by 1.6 Å, 0.48 eV above the given state."]}, "run_times": ["a search for a fragment's layers with the learned potential PET-MAD (132 atoms): 6,828 s on 16 vCPUs (AMD EPYC).", "anneals by molecular dynamics, and relaxations with a learned potential, and not DFT (120 atoms): 67 s on one shared H100.", "relaxations with a learned potential, and not DFT, 2 runs (120 to 123 atoms): 1 to 5 s each on one shared H100.", "rev-vdW-DF2 relaxation of a slab in our DFT code, 8 runs (120 to 123 atoms): 104 to 216 s each on 16 vCPUs (AMD EPYC).", "rev-vdW-DF2 single point on a slab in our DFT code, with a search for lower electronic states, 4 runs (120 to 123 atoms): 62 to 462 s each on 16 vCPUs (AMD EPYC, Intel Xeon).", "a search for a fragment's poses with the learned potential PET-MAD (123 atoms): 404 s on 16 vCPUs (Intel Xeon).", "r²SCAN+rVV10 single point on a slab in our DFT code, with a search for lower electronic states, 2 runs (120 to 123 atoms): 136 to 242 s each on 16 vCPUs (AMD EPYC, Intel Xeon).", "optB88-vdW single point on a slab in our DFT code, with a search for lower electronic states, 2 runs (120 to 123 atoms): 39 to 68 s each on 16 vCPUs (AMD EPYC).", "RPBE single point on a slab in our DFT code, with a search for lower electronic states, 2 runs (120 to 123 atoms): 42 to 53 s each on 16 vCPUs (Intel Xeon).", "rev-vdW-DF2 force constants of an adsorbate by finite differences in our DFT code (123 atoms): 638 s on 16 vCPUs (Intel Xeon)."]}